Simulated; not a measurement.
{"formula": "Sr2ZnO3", "space_group": "Pnma", "property": "point defect", "of": {"defect": "V on Zn's site"}, "method": {"name": "r²SCAN supercell at one k-point, searched from several starting structures in PBEsol, relaxed in VASP, given its energies by single points in our DFT code, corrected for its size, and set against HSE06's band edges", "program": "VASP 6.6.1 for the supercells' structures, with our DFT code for their energies, our DFT code for the band edges and the permittivity, and pydefect 0.10.1 for the correction", "known_error": "Twenty-nine levels of Ti to Cu, nearly all in tetrahedral semiconductors, were 0.2 eV from measured ones on average, but both in gaps of over 3.5 eV were 0.8 too high; formation energies were 0.5 eV off for Schottky and Frenkel pairs, nearly all in halides, and a like calculation of neutral oxygen vacancies was 0.8 eV off. All those tests but the oxygen vacancies' had VASP's energies for the supercells, and not our DFT code's. The cells weren't relaxed again in our DFT code, which would usually change the energies only slightly. A capture's relaxation and emission peak are more sensitive to that."}, "notes": ["Charges from +3 to −1 were calculated, in a supercell of 96 atoms whose images lie 10.0 Å apart. There, at one mean-value k-point, away from Γ, VASP relaxed 26 defect structures with PBEsol, and then, with r²SCAN, the best at each charge that the defect held. A relaxation stops, often at its first step in the second functional, once it is predicted to gain under 4 meV more in the first or 8 meV in the second, and that gain is counted. One that runs out of steps may have up to 50 meV left. The size correction (after Kumagai and Oba) uses a static permittivity of 12.6 to 13.7 by axis.", "Where V has a partly filled d or f shell, its levels are less sure, since r²SCAN misplaces such a shell.", "The remaining notes are on the crystal's structure and ground state.", "The gap in r²SCAN is typically 20 to 30% too narrow, by our tests."], "caution": "Some of these results are doubtful; see the notes after them.", "structure": {"cell": {"a": 7.222, "b": 3.485, "c": 13.917}, "sites": [["Sr", "4c", 0.0912, 0.25, 0.2175], ["Sr", "4c", 0.2196, 0.25, 0.9514], ["Zn", "4c", 0.1121, 0.25, 0.6248], ["O", "4c", 0.0197, 0.25, 0.4], ["O", "4c", 0.1655, 0.25, 0.7667], ["O", "4c", 0.363, 0.25, 0.5711]], "relaxed_in": "r²SCAN", "starting_structure": "a guess, made by putting other elements into another crystal's structure, and relaxing or resizing it with learned potentials"}, "values": {"host_band_gap_eV": 4.3, "stable_charges": [3, 2, 1, 0], "transition_levels": [{"charges": "+3/+2", "above_valence_band_eV": 1.91, "below_conduction_band_eV": 2.39}, {"charges": "+2/+1", "above_valence_band_eV": 2.75, "below_conduction_band_eV": 1.55}, {"charges": "+1/0", "above_valence_band_eV": 4.08, "below_conduction_band_eV": 0.21}], "formation_energy_with_fermi_level_at_valence_band_top_eV": {"+3": -5.58, "+2": -3.67, "+1": -0.93, "0": 3.15}, "formation_energy_with_fermi_level_in_mid_gap_eV": 0.62, "growth_for_these_energies": {"favours_the_defect": "most", "chemical_potentials_from_elements_at_0_K_eV": {"V": -3.11, "Zn": -0.03}, "in_equilibrium_with": ["the phases into which the crystal would decompose, in its place", "solid SrO from the Materials Project", "solid SrZnO₂ from the Materials Project", "solid Sr₄Zn₅₁ from the Materials Project", "solid Sr₃V₂O₈ from the Materials Project"]}, "unpaired_electrons": {"+3": 0, "+2": 1, "+1": 2, "0": 3}, "capture_of_a_carrier": {"charge_before": 3, "captures": "electron", "zero_phonon_line_eV": 2.39, "relaxation_energy_eV": 1.12, "mean_phonon_energy_meV": 79, "huang_rhys_factor": 14.2, "classical_barrier_to_nonradiative_capture_eV": 0.36, "emission_peak_if_radiative_eV": 1.27, "emission_width_at_300_K_eV": 0.73}}, "ground_state": {"method": "r²SCAN", "program": "our DFT code", "energy_above_hull_meV_per_atom": 6, "magnetic_order": "none"}, "notes_on_the_results": {"notes": ["Aligned by the mean electrostatic potential, HSE06's valence-band top lies 0.79 eV below r²SCAN's, and its conduction-band bottom 0.22 eV above r²SCAN's, whose gap is 3.29 eV with the supercell's settings. Unless it is said below, a deep level stays put while those edges move, so its depth changes by that edge's shift.", "The formation energies and levels are from single points in our DFT code with r²SCAN, at the same k-point, on the structures that VASP relaxed: the perfect cell's and the defect's at charges of +3, +2, +1 and 0. The elements' energies are our DFT code's too, as the chemical potentials are. The structures, the spins, the orbitals that decide which states count and the relaxation that follows a capture are VASP's. So are r²SCAN's own gap and band edges above. Any other structure's energy is VASP's, plus the two codes' difference at the nearest of those charges.", "At a charge of +3, it has 4 O at 1.73 Å, where Zn had 4 O at 1.96 to 2.02 Å. At a charge of +2, with one unpaired electron and 90% of the atoms' spin on one V, it has 4 O at 1.82 Å, where Zn had 4 O at 1.96 to 2.02 Å. At a charge of +1, with two unpaired electrons and 95% of the atoms' spin on one V, it has 4 O at 1.89 to 1.94 Å, where Zn had 4 O at 1.96 to 2.02 Å. At a charge of 0, with three unpaired electrons and 93% of the atoms' spin on one V, it has 4 O at 2.03 to 2.07 Å, where Zn had 4 O at 1.96 to 2.02 Å.", "These energies put the crystal 6 meV per atom above its competing phases of other formulas, which is within the functional's error, so it is taken as level with them, which narrows the chemical potentials' range or fixes them.", "At a charge of +3 the defect can capture an electron from the conduction-band bottom, which frees 2.39 eV. The atoms then move, by 2.2 amu^½ Å in mass-weighted distance, and give 1.12 eV to phonons, so the emission peaks at 1.27 eV. Of that relaxation, 0.35 eV is the correction for the cell's size, mostly for the ions' polarisation beyond it. The motion and its forces are only those within the cell. By the forces that set off that motion, the phonons' mean energy is 79 meV, and so the Huang–Rhys factor is 14. That makes the band 0.70 eV wide at half its height in the cold, and 0.73 eV at 300 K. The two states' parabolas cross 0.36 eV up, which is the classical barrier to capture without light. Any error in HSE06's gap passes into these energies. Stiff modes rule the phonons' mean energy, so the Huang–Rhys factor is a lower bound. This isn't the light of a transition within V's own d or f shells, which wasn't calculated. In our tests in GaN, this method's emission peaks were 0.15 to 0.9 eV too low.", "O₂ is taken as no richer than at 1000 K and 1 bar, and all else is at 0 K. With the Fermi level less than 1.86 eV above the valence-band top its energy is below zero, so it would form until it had pushed the Fermi level back.", "Only the nearest neighbours are listed, so longer bonds may be left out. HSE06 often makes so wide a gap too narrow, by a few tenths of an eV or, in the widest, by over 2 eV, so levels may lie further from one edge or both than is given, and one just inside the true gap may be missed. The edges' error also passes into the formation energies of charged states, and of those with a shallow or localised carrier."]}, "run_times": {"this_property": ["Our DFT code, r²SCAN single point, 6 runs: from 18 s (24 atoms, 30 k-points) to 2.2 min (96 atoms, 1 k-point, spin-polarised) on 4 vCPUs, summing to 7.8 min.", "Our DFT code, HSE06 single point (24 atoms, 24 k-points): 64 s on 16 vCPUs (AMD EPYC).", "Our DFT code, r²SCAN single point with band energies (24 atoms, 72 k-points, bands at 4 k-points): 26 s on 4 vCPUs (AMD EPYC).", "Our DFT code, r²SCAN DFPT Γ-point phonons, permittivity and Born charges with their ground state (24 atoms, 30 k-points, further k-points of its own for the field's response): 78 s on 16 vCPUs (AMD EPYC).", "pydefect, finite-size charge corrections, 29 runs: 2 to 3 s each on 4 vCPUs, summing to 73 s.", "Its runs, timed or not, include those on the perfect crystal, and any on an element, but not those behind its hull of competing phases."]}}